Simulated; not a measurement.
{"formula": "Cu2CoBr4", "space_group": "I-42m", "property": "refractive index and optical absorption", "method": {"name": "r²SCAN+U+rVV10 by independent particles, moved to HSE06's gap, without excitons, local fields, phonons or spin–orbit coupling", "program": "dft", "known_error": "We have no test on magnets, and in our tests on 54 other crystals with direct gaps over 1.2 eV, it missed the refractive index measured below the gap by 3% on average."}, "notes": ["In a magnet one shift for all transitions is crude, and those within an ion's own shell, which colour many such crystals, are missing.", "The onsets share the error of HSE06's gap. In our tests on 44 magnetic insulators of 3d metals, HSE06 missed the measured gap, mostly an edge of absorption, by 0.7 eV on average, and was usually too wide.", "The remaining notes are on the crystal's structure and ground state.", "r²SCAN binds monovalent Cu in halides too weakly against divalent Cu and the metal, by 0.3 to 0.5 eV for each Cu atom in our tests against measurement. So it makes the real CuCl, CuBr and CuI unstable, and halides with less Cu too stable.", "In our tests on five chlorides and bromides, the gap in r²SCAN with a U was up to 1.5 eV too narrow.", "r²SCAN+U+rVV10 can choose the wrong magnetic order, or give one to a crystal that really has none."], "caution": "Some of these results are doubtful; see the notes after them.", "structure": {"cell": {"a": 5.599, "c": 10.886}, "sites": [["Cu", "4d", 0, 0.5, 0.25], ["Co", "2a", 0, 0, 0], ["Br", "8i", 0.257, 0.257, 0.1209]], "relaxed_in": "r²SCAN+U+rVV10 (U = 2.3 eV on Co)", "starting_structure": "a calculated one, made by putting other elements into a structure from the Materials Project or the Crystallography Open Database and relaxing it with the learned potential PET-OMat"}, "values": {"refractive_index_at_long_wavelengths": 2.06, "electronic_permittivity": 4.25, "refractive_index_at_589_nm": 2.18, "refractive_index_at_589_nm_by_polarisation": {"across c": 2.16, "along c": 2.24}, "birefringence_at_long_wavelengths": 0.038, "birefringence_at_589_nm": 0.077, "abbe_number": 7.8, "onset_of_direct_absorption_at_1_per_μm_eV": 2.89, "onset_above_band_gap_eV": 0.13, "onset_of_direct_absorption_at_10_per_μm_eV": 2.96, "direct_absorption_at_589_nm_per_μm": 0, "efficiency_of_an_ideal_solar_cell_0.5_μm_thick_by_direct_absorption_percent": 5.7}, "ground_state": {"method": "r²SCAN+U+rVV10", "program": "dft", "energy_above_hull_meV_per_atom": 34, "magnetic_order": "antiferromagnetic"}, "notes_on_the_results": {"notes": ["Every transition is moved up by 1.34 eV, which makes the least direct gap 2.83 eV, as in HSE06. The band gap in HSE06 is 2.76 eV, and without phonons nothing is absorbed between the two.", "The transition across r²SCAN+U+rVV10's least direct gap is forbidden or nearly so: its Kane energy 2|p|²/m is under 0.01 eV. No transition at that point up to 3.0 eV higher has a mean Kane energy of 1 eV.", "The polarisations' onsets lie close together: their spread, from where one reaches 1 per μm to where all do, is 0.03 eV.", "Up to 10 eV, the mean ε₂, smoothed by 0.1 eV, has a peak of 3.5 at 3.2 eV.", "Sunlight (AM1.5G) offers 3.4 mA/cm² above the band gap of 2.76 eV, of which a film 500 nm thick on a mirror, with no reflection at its front, absorbs 2.5 by direct transitions. With only the radiative loss of a perfect absorber with that gap, a film's efficiency would be 5.7%.", "The order of its spins splits polarisations that the given structure makes alike, so the spread of the onsets is unsure, and the birefringence may owe something to that order."]}, "run_times": {"this_property": ["HSE06 single point with band energies (14 atoms, 25 k-points, bands at 6 k-points, spin-polarised): 1.9 min on 16 vCPUs (Intel Xeon).", "r²SCAN+U+rVV10 single point with independent-particle optics (14 atoms, 128 k-points, 64-point k-mesh for the optics, 156 bands, k·p interpolation between the k-points, spin-polarised): 2.0 min on 16 vCPUs (Intel Xeon).", "r²SCAN+U+rVV10 single point with independent-particle optics (14 atoms, 128 k-points, 1 k-point for the optics, 32 empty bands, spin-polarised): 55 s on 16 vCPUs (AMD EPYC).", "Together these used 78 vCPU-minutes."]}}